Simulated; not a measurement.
{"film": "amorphous Ga₂O₃", "defect": "one added H", "series": "Added H atoms in amorphous Ga₂O₃, from site to site", "method": "Plane-wave PAW DFT in our DFT code, at the one k-point (¼, ¼, ¼) and at the film's own fixed lattice. r²SCAN found the structures, with the middle of a smooth cutoff at 330 eV in the searches and then at 540 eV. HSE06, DD-PBE0 and HISS are single points at those structures, at 510 eV. DD-PBE0 has 1/ε∞ = 0.307 of exact exchange, by the film's calculated ε∞, and HISS is a double range-separated hybrid. An even number of electrons was relaxed without spin, and then tested for a lower magnetic state in r²SCAN, but in the hybrids only at saddles with a narrow gap. \"HSE06, relaxed\" is no single point, but has each structure converged again in HSE06. At each charge DFT relaxed starting structures about the site, and for a full shell that stayed there a learned potential proposed more. The lowest form at the site was taken, which needn't be the lowest in the cell. Where hops were searched, it then settled, step by step, into any lower minimum that it reaches with its electrons kept, either over less than 0.2 eV or, if that minimum is no hop away, by a way no higher than its lowest hop. Values are for the settled form unless they say otherwise. H was searched throughout one sphere, of radius 3.5 Å about an O, so its forms lie at different places. At +1 it's a hydroxyl. At −1 it was searched as H⁻ on metal, and separately as a hydroxyl beside two electrons that metals trap within 4.2 Å of the H, and a level takes the lower of those in each method unless it says otherwise. That second search mostly began by drawing two metals together as the O between them made way. It had no learned potential, hops or settling, so how fast its form arises is unknown, and charge 0 wasn't started from it. A formation energy has the Fermi level at the conduction edge, counts O from ½O₂ and H from ½H₂ at rest, and has Kumagai and Oba's correction for a charge's images. A level (q/q′) is the Fermi level at which those charges tie. Levels are counted from the same method's conduction edge in the perfect cell, with its atoms at rest, so a negative one is in the gap and a positive one in the band. That edge is at Γ, from a 2×2×2 mesh. Electrons that spread over more than a quarter of the atoms are the band's, and give no value. Atoms' shares and charges, lengths and harmonic wavenumbers are r²SCAN's. A free energy adds the ideal gas and three modes for each atom that comes or goes, and no other change in the film's vibrations or edges. To see whether the glass itself had relaxed, each full shell's form was undone, with any missing O put back in the best of up to 25 holes. A form one hop away wasn't, and may include such a gain. It's the end of one of the lowest few hops, and others may end lower. In, Ga and Zn count as bonded to O within 2.65, 2.35 and 2.5 Å, and to H within 2.45, 2.2 and 2.25. A bond to O is broken or made if it passes that by 0.15 Å on both sides. Coordinates are in Å from the O, the vacant site, the H or the middle of two H.", "film's_making": "The film is modelled by 8 cubic, periodic and stoichiometric cells of 180 atoms, with no surface and no hydrogen of their own. A learned potential cooled each from a melt, at 10 K/ps from 1,900 to 700 K, at no pressure. r²SCAN relaxed the cells to zero pressure, though a cube keeps a shear stress of about 1 GPa, and aged them: it put a vacancy (neutral, and +2) or a proton at each O, or a hydride beside each metal atom, relaxed, undid that and relaxed again, and kept any form that was over 0.04 eV lower with no O–O or metal–metal bond. A wider search can still find lower ones. A sputtered or ALD film isn't made so, and its structure may differ.", "known_errors": "At 34 sites r²SCAN's search was repeated with twice the effort and another seed. Of their 60 forms, 49 kept their energy within 0.05 eV. Seven came out lower, by up to 0.4 eV (about 30% of r²SCAN's gap), and four higher, by up to 0.75. Forms in five compositions were relaxed again in cells eight times as large, in r²SCAN at the lower cutoff and with no new search. Some bare vacancies then gave their electrons to the band, and fell by 0.4 to 1.5 eV (30% of r²SCAN's gap or more), so the small cell can hold forms that a film wouldn't. They were all three neutral ones whose filled level lay within 0.3 eV of the conduction edge, three of 13 from there to 0.7, and seven of nine at +1 within 0.6, but none of 13 deeper forms. With electrons kept at the defect, 39 levels moved by 0.05 eV (root mean square; 4% of that gap), and 81 formation energies by 0.06, but 20 others, in which more than five atoms move over 0.5 Å, by 0.18 (15%). At the same structures, 16 r²SCAN levels differed in VASP by 0.04 eV, and 40 formation energies by 0.07 (root mean squares; 3 and 5% of the gap). From each method's conduction edge, 29 levels lay on average 0.57 eV higher in r²SCAN than in the RPA with G₀W₀'s edge, and 0.40 higher in HSE06 (19 and 14% of G₀W₀'s gap). DD-PBE0's and HISS's differed from the RPA's by 2 and 5% of it (root mean squares), though their gaps are 17% wider. Those tests were made before the hydroxyl was searched at −1. With about twice the starts its energy stayed within 0.05 eV at 17 of 24 sites, fell at six, by up to 0.3 eV (about 25% of r²SCAN's gap), and rose at one, by 0.4. A site then also starts from the whole cell's other minima, which lowered about one in eight, by a median of 0.3 eV and up to 1.2. Others may be missed by as much. In cells eight times as large, 20 forms with two electrons trapped beside one H were relaxed again too. Five of the nine whose filled level lay over r²SCAN's conduction edge or within 0.3 eV of it gave them to the band, but none of 11 deeper ones. With their electrons kept, their levels moved by 0.05 eV (root mean square; 3% of r²SCAN's gap). With the hydroxyl, 13 r²SCAN levels differed in VASP by 0.02 eV (2% of the gap), and 11 lay on average 0.57 eV over the RPA's, HSE06's 0.36 over, DD-PBE0's 0.04 under and HISS's 0.06 over (19, 12, 1 and 2% of G₀W₀'s gap). The correction for images puts its whole charge at the H, which by a model of two point charges lowers its level by about 0.02 eV.", "lab_check": "We found no measured thermodynamic level or formation energy of this defect in an amorphous film, so those and their trends with composition are unchecked. r²SCAN and HSE06 make H a shallow donor in crystalline ZnO, In₂O₃ and β-Ga₂O₃, as H or muonium is observed to be, while DD-PBE0 and HISS put its (+1/−1) level 0.3 eV under β-Ga₂O₃'s conduction edge. In dense amorphous InGaZnO₄ each method makes the lowest H⁺ stabler than the lowest H⁻ up to the conduction edge, in all eight cells, and in HSE06 no neutral atom was stable at any of 58 sites, as measured carriers and muons imply. A hydroxyl beside two trapped electrons, which was searched after that check, is stabler than the cell's lowest H⁺ at the edge in one of them in DD-PBE0 and HISS, and in none in r²SCAN or HSE06. With no bar set, H⁻'s filled level there (at the 50 or so sites where it stood out from the valence band) was on average 27% shallower in HSE06 than a measured state that grows with H but may be OH's, and 3 to 6% deeper in HISS and DD-PBE0. Five of hydrogen's harmonic wavenumbers in crystalline ZnO and In₂O₃ were 5.3% from measured ones in r²SCAN (root mean square, with the stretches' anharmonicity taken out), which just misses our bar of 5%. HSE06's gap of amorphous InGaZnO₄ is 21% under measured ones, and DD-PBE0's and HISS's are 8 to 9% over.", "cell": {"atoms": "Ga72 O108", "side_Å": 12.88, "film's_density_g/cm³": 5.26}, "site": "cell 2, site 103, an O that was chosen at random, apart from its cell's others", "cell's_gap_eV": {"r²SCAN": 2.5, "HSE06": 3.67, "DD-PBE0": 4.98, "HISS": 4.73, "HSE06, relaxed": 3.7}, "calculated_static_permittivity_in_the_correction": 11.1, "charges": [{"charge": "+1", "starting_structures": "64, of which 12 went to another place or bonding", "hydrogen_is": "a hydroxyl", "hydrogen": [{"nearest_O_Å": 0.979, "next_O_Å": 1.99, "between_those_O_Å": 2.85, "nearest_O's_metals": "Ga at 1.96 Å (4 O), Ga at 2.15 Å (6 O), Ga at 2.25 Å (5 O)", "Bader_charge_e": 0.62}], "from_the_chosen_site_Å": 3.22, "film's_change": {"furthest_move": "O by 0.68 Å", "move_over_0.5_Å": "1 O", "bonds_made": "1 Ga–O"}, "atoms_within_3.5_Å_xyz": "H 0.00 0.00 0.00; O 0.68 -0.42 0.57; O -0.31 1.07 -1.65; Ga 0.03 -2.07 1.38; Ga 2.67 -0.05 -0.17; Ga 1.24 2.02 -1.43; Ga 1.27 0.87 2.31; O 2.00 1.93 0.25; Ga 0.47 -0.44 -2.72; O -1.58 -1.29 1.92; O -2.34 1.66 0.45; O 2.11 0.44 -2.00; O -1.29 -1.41 -2.35; Ga -1.82 2.09 -1.31; O 0.10 2.36 2.21; O -0.47 -3.24 0.07; O 1.18 -2.07 -2.28; O 2.90 0.04 1.76", "H's_wavenumbers_cm⁻¹": [3502, 1002, 846], "formation_energy_eV": {"r²SCAN": -0.01, "HSE06": 0.27, "DD-PBE0": 0.81, "HISS": 0.69, "HSE06, relaxed": 0.3}, "of_which_the_images'_correction_in_r²SCAN_eV": 0.14, "a_lower_form_one_hop_away": {"hop": "the proton moves to another O", "barrier_in_r²SCAN_eV": 0.6, "formation_energy_eV": {"r²SCAN": -0.15, "HSE06": 0.1, "DD-PBE0": 0.62, "HISS": 0.48, "HSE06, relaxed": 0.13}}, "to_add_for_a_free_energy_eV": {"for its H, against 0.05 bar of H₂": {"100 °C": 0.45, "250 °C": 0.57}}}, {"charge": "0", "searched_without": "any start from the hydroxyl beside trapped electrons, which with one electron may be a form too, and the lowest", "starting_structures": "2, of which 1 gave electrons to the conduction band", "hydrogen_is": "H on metal", "hydrogen": [{"nearest_O_Å": 1.544, "its_metals": "Ga at 1.77 Å (4 O), Ga at 1.94 Å (4 O)", "Bader_charge_e": -0.07}], "from_the_chosen_site_Å": 2.55, "film's_change": {"furthest_move": "O by 0.64 Å", "move_over_0.5_Å": "1 O"}, "formation_energy_eV": {"r²SCAN": 2.85, "HSE06": 3.01, "DD-PBE0": 3.04, "HISS": 3.15}}, {"charge": "−1", "searched_as": "H⁻ on metal", "starting_structures": "45, of which 12 went to another place or bonding and 3 gave electrons to the conduction band", "hydrogen_is": "H on metal", "hydrogen": [{"nearest_O_Å": 2.19, "its_metals": "Ga at 1.64 Å (4 O), Ga at 1.65 Å (4 O)", "Bader_charge_e": -0.48}], "from_the_chosen_site_Å": 2.53, "film's_change": {"furthest_move": "O by 0.67 Å", "move_over_0.5_Å": "2 O"}, "atoms_within_3.5_Å_xyz": "H 0.00 0.00 0.00; Ga 0.03 -1.11 -1.20; Ga 0.75 1.19 0.87; O -1.00 0.50 -1.88; O 0.94 -0.47 1.95; O -1.87 -0.01 1.58; O -0.48 -2.40 0.15; O -0.72 2.32 0.50; Ga -0.63 -1.52 1.87; O 1.92 -1.26 -1.13; O 1.99 1.53 -0.56; Ga -1.99 1.53 -0.62; Ga 3.20 0.00 -0.51; O -0.47 -1.97 -2.77; Ga -0.11 1.45 -3.16", "H's_wavenumbers_cm⁻¹": [2008, 1067, 882], "highest_filled_Kohn–Sham_level_with_over_8%_on_H,_where_near_or_over_the_valence_edge_eV": {"r²SCAN": -1.96, "HSE06": -2.92, "DD-PBE0": -4.14, "HISS": -3.78, "HSE06, relaxed": -2.93}, "formation_energy_eV": {"r²SCAN": 1.24, "HSE06": 1.02, "DD-PBE0": 0.46, "HISS": 0.61, "HSE06, relaxed": 0.99}, "of_which_the_images'_correction_in_r²SCAN_eV": 0.12, "a_lower_form_one_hop_away": {"hop": "H moves among the metals", "barrier_in_r²SCAN_eV": 0.68, "formation_energy_eV": {"r²SCAN": 0.77, "HSE06": 0.52, "DD-PBE0": -0.06, "HISS": 0.02, "HSE06, relaxed": 0.5}}, "to_add_for_a_free_energy_eV": {"for its H, against 0.05 bar of H₂": {"100 °C": 0.36}}}, {"charge": "−1", "searched_as": "a hydroxyl beside two trapped electrons", "starting_structures": "87, of which 8 gave electrons to the conduction band, 22 went to another place or bonding and 2 trapped their charge elsewhere in the film", "hydrogen_is": "a hydroxyl", "hydrogen": [{"nearest_O_Å": 0.974, "next_O_Å": 2.04, "between_those_O_Å": 2.93, "nearest_O's_metals": "Ga at 1.89 Å (4 O), Ga at 1.95 Å (5 O)", "Bader_charge_e": 0.62}], "trapped_electrons": {"of_the_highest_filled_level": "Ga with 3 O has 22% (and gains 0.68 e), Ga with 4 O has 17% (and gains 0.52 e)", "closest_of_those_metals": "Ga–Ga at 2.40 Å, against 3.08 in the perfect film"}, "from_the_chosen_site_Å": 2.21, "film's_change": {"furthest_move": "O by 1.67 Å", "move_over_0.5_Å": "6 O and 4 Ga", "bonds_broken": "5 Ga–O", "bonds_made": "5 Ga–O"}, "atoms_within_3.5_Å_xyz": "H 0.00 0.00 0.00; O -0.49 0.48 -0.69; O 0.09 -1.37 1.51; Ga -2.08 1.41 -0.05; Ga 0.38 1.02 -2.28; Ga -1.75 -1.48 1.32; O 0.18 1.38 2.29; Ga 1.37 -0.17 2.32; Ga 0.86 -1.88 -1.78; O 2.01 -1.89 -0.27; O -2.41 0.25 1.38; O 2.65 0.50 1.11; O 1.40 -0.40 -2.78; O -2.34 -2.10 -0.27; O -1.13 2.96 0.14; Ga -1.47 -2.31 -2.08; Ga 0.17 3.13 1.51", "H's_wavenumbers_cm⁻¹": [3561, 1061, 548], "trapped_electrons'_Kohn–Sham_level_eV": {"r²SCAN": -1.6, "HSE06": -2.4, "DD-PBE0": -3.56, "HISS": -3.12, "HSE06, relaxed": -2.4}, "formation_energy_eV": {"r²SCAN": 0.58, "HSE06": 0.3, "DD-PBE0": -0.25, "HISS": -0.09, "HSE06, relaxed": 0.27}, "of_which_the_images'_correction_in_r²SCAN_eV": 0.06, "relaxed_at_+1,_in_r²SCAN_at_the_lower_cutoff": {"over_the_form_given_at_+1_eV": 0.8, "film's_furthest_atom_from_its_first_place_Å": 1.26}}], "level_(+1/−1)_from_the_conduction_edge_eV": {"r²SCAN": 0.29, "HSE06": 0.01, "DD-PBE0": -0.53, "HISS": -0.39, "HSE06, relaxed": -0.01}, "that_level_with_each_form_at_−1_eV": {"searched as H⁻ on metal": {"r²SCAN": 0.63, "HSE06": 0.37, "DD-PBE0": -0.17, "HISS": -0.04, "HSE06, relaxed": 0.35}, "searched as a hydroxyl beside two trapped electrons": {"r²SCAN": 0.29, "HSE06": 0.01, "DD-PBE0": -0.53, "HISS": -0.39, "HSE06, relaxed": -0.01}}, "that_level_with_the_lower_forms_one_hop_away_eV": {"r²SCAN": 0.36, "HSE06": 0.1, "DD-PBE0": -0.44, "HISS": -0.29, "HSE06, relaxed": 0.07}, "stable_charge_at_the_conduction_edge,_before_any_hop": {"r²SCAN": "+1", "HSE06": "+1", "DD-PBE0": "−1", "HISS": "−1", "HSE06, relaxed": "−1"}, "those_methods_agree_on_it": false, "notes": ["At charge 0, in relaxed HSE06, the electrons lie in the conduction band, so there is no value.", "At charge 0, the program warns of gap_may_close in relaxed HSE06.", "At charge 0, relaxing in HSE06 led to another structure, with a move of 1.0 Å, so that has no value.", "In relaxed HSE06, the other charge is the stable one after that hop.", "In the second form at −1, the film doesn't go back once the defect is undone, but in r²SCAN stays 0.31 eV over where it began."], "note_on_the_runs": "A run of rough relaxations has up to four, with the time of all and the steps of the longest.", "run_times": ["rough r²SCAN relaxations of a search, in our DFT code, 34 runs (180 to 181 atoms): 33 to 622 s each on 8 vCPUs (AMD EPYC).", "relaxations with a learned potential, and not DFT, 2 runs (181 atoms): 4 to 5 s each on one shared H100.", "r²SCAN relaxation and single point, in our DFT code, 8 runs (180 to 181 atoms): 165 to 324 s each on 8 vCPUs (AMD EPYC, Intel Xeon).", "single points in HSE06, DD-PBE0, HISS, with the search for lower states, in our DFT code, 4 runs (180 to 181 atoms): 35 to 90 s each on one H200.", "HSE06 relaxation and single point, in our DFT code, 4 runs (180 to 181 atoms): 20 to 57 s each on one H200.", "r²SCAN force constants by finite differences, in our DFT code, 3 runs (181 atoms): 300 to 654 s each on 8 vCPUs (AMD EPYC, Intel Xeon).", "the molecule H₂ in each method, in our DFT code (2 atoms): 47 s on one H200.", "rough r²SCAN relaxations of a search, in our DFT code, 24 runs (180 to 181 atoms): 235 to 2,515 s each on 4 vCPUs (AMD EPYC, Intel Xeon).", "single points in HSE06, DD-PBE0, HISS, with the search for lower states, in our DFT code (181 atoms): 56 s on one H100.", "HSE06 relaxation and single point, in our DFT code (181 atoms): 27 s on one H100.", "single points in r²SCAN, HSE06, DD-PBE0, HISS, with the search for lower states, in our DFT code (180 atoms): 117 s on one H200.", "single points in HSE06, with the search for lower states, in our DFT code (180 atoms): 35 s on one H200."]}